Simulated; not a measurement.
{"material": "amorphous Al₀.₅Si₀.₅N₁.₁₇ on monolayer WSe₂", "family": "amorphous insulators on monolayer channels", "design": {"channel": "WSe2", "host": "Al", "guest": "Si", "share": 0.5, "nitrogen": 1}, "what": "one periodic stack of amorphous Al₀.₅Si₀.₅N₁.₁₇ and monolayer WSe₂, with two interfaces", "formula": "Al37W12H8N89Se24Si37", "method": "A stack is periodic, with one perfect trigonal prismatic sheet of 12 formula units between the two faces of a film of the insulator. The film was melted and quenched alone by the learned potential PET-MAD, with every mass set to 25 u, and four hydrogens on each face, which extra anions balance (two H₂O in an oxide). Restraints kept it within 21 Å, the anions apart, and each hydrogen on an anion near its face. That potential, with D3's dispersion, laid the sheet on the film and set the stack's height. Then r²SCAN+rVV10 relaxed its atoms for up to about eight steps at Γ, and r²SCAN at one other k-point lined up the sheet and the film's middle by the potentials at their atoms. The insulator's edges are medians over 5 cells of the glass alone, which PET-MAD quenched and r²SCAN relaxed. They are from PBE0 with 1/ε∞ of exact exchange, in one snapshot of PET-MAD's zero-point and 300 K vibrations. The sheet is cut from the 2H crystal, as r²SCAN+rVV10 relaxes that. Its edges are the free sheet's in HSE06, each moved as spin–orbit coupling moves r²SCAN's. The code is our DFT code, but for the crystal, the spin–orbit shifts and the glass's ε∞, which are VASP's.", "check_against_measurements": {"summary": "This method failed its check, against 20 barriers for holes by photoemission on MoS₂ and WS₂ of one or more layers. A change of insulator was 1.31 eV off (root mean square), where 0.5 was allowed and predicting no change gives 1.28. The values were 1.0 eV off, and the worst, one each of TiO₂ and ZnO, 2.5 eV. Three changes of channel on silica were 0.95 eV off, against 0.57. Six conduction edges by internal photoemission were from 0.4 eV too low to 1.4 eV too high. These figures are from before hydrogen was tethered to the anions in the melt. The channel's gap, which the barrier for electrons subtracts, is unchecked, as are the density, the permittivity and the bonds.", "properties": {}}, "caveats": ["The barriers rest on the dipoles of the film's faces, which the potential and the assumed amount of hydrogen set, and the standard errors leave that out. The potential feels no long-range field, and nothing keeps a film unpolarised. So a stack's barriers are for the film's middle, between faces whose own can differ by 2 eV. An insulator that is grown on a sheet may meet it quite differently, and its screening of the sheet's gap isn't included.", "A stack has a gap if r²SCAN gives it over 0.3 eV at its one k-point. The others are averaged in, and the mean is unsound if they are the majority.", "By our own rule, a cell is partly crystallised if its cations' strongest Bragg peak is over half a perfect crystal's. Glassy ones have 0.15 to 0.4 of it, and some lie between.", "The hybrid's gaps of these glasses can miss those of real films by about 2 eV either way. Silica's is 9.9 eV against a measured 8.9 (Afanas'ev and Stesmans, 2000).", "The quick quench leaves defects in some films, such as molecules of water, or silicon with under four anions."], "this_stack": {"electron_barrier_ev": 0.568, "hole_barrier_ev": 1.932, "r2scan_gap_at_one_k_point_ev": 1.997}, "mean_of_all_stacks": {"electron_barrier_ev": 1.005, "hole_barrier_ev": 1.495, "percent_with_a_gap": 93.75}, "partly_crystallised": false, "strongest_bragg_peak_of_the_cations": 0.27, "closest_pair_across_without_hydrogen": {"atoms": "Se–N", "angstrom": 3.02}, "hydrogens_on_no_anion": 0, "oxygens_with_two_or_more_hydrogens": 0, "silicons_with_under_four_anions": 3, "quench_ps": 13.8, "structure_from_learned_potential": {"lattice_angstrom": [[11.424, 0.0, 0.0], [-5.712, 9.894, 0.0], [0.0, 0.0, 25.572]], "sites_fractional": [["W", 0.1726, 0.7055, 0.0602], ["Se", 0.8395, 0.3731, 0.9954], ["Se", 0.8389, 0.3723, 0.1258], ["W", 0.3389, 0.0378, 0.0608], ["Se", 0.0057, 0.7053, 0.9951], ["Se", 0.0066, 0.7062, 0.1256], ["W", 0.1744, 0.2062, 0.0606], ["Se", 0.8405, 0.8722, 0.9961], ["Se", 0.8379, 0.8729, 0.1234], ["W", 0.3398, 0.5407, 0.0609], ["Se", 0.0086, 0.2079, 0.9952], ["Se", 0.0075, 0.2071, 0.1242], ["W", 0.5051, 0.8708, 0.0602], ["Se", 0.1728, 0.5387, 0.9952], ["Se", 0.1729, 0.5401, 0.1259], ["W", 0.5075, 0.3734, 0.0605], ["Se", 0.1727, 0.0378, 0.9959], ["Se", 0.173, 0.0389, 0.1261], ["W", 0.6709, 0.704, 0.06], ["Se", 0.3414, 0.3754, 0.9964], ["Se", 0.3407, 0.3732, 0.1257], ["W", 0.8403, 0.0407, 0.0594], ["Se", 0.5054, 0.705, 0.9949], ["Se", 0.5063, 0.7059, 0.126], ["W", 0.6732, 0.2061, 0.0601], ["Se", 0.3391, 0.8718, 0.995], ["Se", 0.3394, 0.8715, 0.1255], ["W", 0.8395, 0.5393, 0.0607], ["Se", 0.5049, 0.2047, 0.9957], ["Se", 0.5061, 0.2056, 0.125], ["W", 0.0073, 0.8722, 0.0607], ["Se", 0.6736, 0.5388, 0.9948], ["Se", 0.6731, 0.5398, 0.1257], ["W", 0.0062, 0.3738, 0.0605], ["Se", 0.6722, 0.0385, 0.9946], ["Se", 0.6732, 0.0385, 0.1242], ["N", 0.9109, 0.3739, 0.6831], ["Si", 0.247, 0.0856, 0.7271], ["N", 0.7818, 0.0839, 0.6253], ["Si", 0.7846, 0.3611, 0.7247], ["N", 0.3816, 0.8055, 0.4519], ["N", 0.6926, 0.7968, 0.52], ["Al", 0.1248, 0.1493, 0.8453], ["N", 0.9961, 0.6226, 0.2596], ["Si", 0.3087, 0.6494, 0.4771], ["N", 0.7711, 0.3238, 0.5769], ["Si", 0.7674, 0.9878, 0.6743], ["Al", 0.7899, 0.245, 0.6376], ["Si", 0.5015, 0.0772, 0.7091], ["Si", 0.7819, 0.8087, 0.7417], ["N", 0.288, 0.2156, 0.8844], ["N", 0.4488, 0.062, 0.4358], ["Al", 0.9799, 0.2373, 0.2783], ["Si", 0.1468, 0.982, 0.5389], ["N", 0.186, 0.1367, 0.5684], ["Al", 0.5293, 0.8368, 0.7595], ["Si", 0.7575, 0.2755, 0.8529], ["Si", 0.0582, 0.3709, 0.4619], ["N", 0.6756, 0.4638, 0.6375], ["Si", 0.8135, 0.9115, 0.2685], ["Si", 0.8802, 0.6333, 0.7815], ["N", 0.1324, 0.8115, 0.4243], ["N", 0.4405, 0.2396, 0.3443], ["N", 0.1599, 0.648, 0.6873], ["N", 0.4732, 0.3323, 0.8116], ["Al", 0.7769, 0.3598, 0.4292], ["N", 0.1447, 0.0961, 0.3779], ["Al", 0.9972, 0.8259, 0.4644], ["N", 0.393, 0.5961, 0.5123], ["Al", 0.3638, 0.3899, 0.8397], ["N", 0.5246, 0.9963, 0.7597], ["Al", 0.7078, 0.9937, 0.5597], ["Al", 0.5454, 0.9759, 0.4572], ["N", 0.3768, 0.9634, 0.3448], ["N", 0.3368, 0.2415, 0.4441], ["N", 0.8722, 0.7469, 0.6301], ["Al", 0.6543, 0.0086, 0.2467], ["Al", 0.8726, 0.4529, 0.272], ["N", 0.7074, 0.0118, 0.4258], ["N", 0.1929, 0.917, 0.728], ["N", 0.1613, 0.1563, 0.697], ["N", 0.4642, 0.5785, 0.8411], ["N", 0.1211, 0.0458, 0.7855], ["N", 0.9184, 0.3212, 0.8709], ["N", 0.7083, 0.7709, 0.8875], ["N", 0.5883, 0.6567, 0.6019], ["N", 0.1571, 0.3474, 0.2811], ["Si", 0.3878, 0.6773, 0.8378], ["Al", 0.6185, 0.4655, 0.4907], ["N", 0.3252, 0.4089, 0.3823], ["N", 0.8652, 0.0771, 0.2397], ["Al", 0.8952, 0.174, 0.8309], ["Al", 0.4723, 0.8344, 0.6392], ["N", 0.3351, 0.6933, 0.7683], ["Si", 0.5052, 0.7405, 0.2902], ["N", 0.0762, 0.0156, 0.4819], ["N", 0.6653, 0.5261, 0.3468], ["N", 0.6491, 0.0914, 0.5137], ["N", 0.8566, 0.5535, 0.7171], ["N", 0.371, 0.7709, 0.276], ["N", 0.9956, 0.8159, 0.5388], ["Al", 0.7851, 0.7348, 0.5647], ["N", 0.6447, 0.8404, 0.2512], ["N", 0.176, 0.8694, 0.6127], ["N", 0.6892, 0.3371, 0.2793], ["Al", 0.2673, 0.4841, 0.3273], ["Si", 0.0124, 0.755, 0.5995], ["Si", 0.6377, 0.2279, 0.5387], ["Al", 0.2679, 0.3276, 0.6768], ["Al", 0.9515, 0.9242, 0.3691], ["Si", 0.5633, 0.6873, 0.6659], ["Si", 0.9956, 0.5427, 0.6719], ["N", 0.6519, 0.226, 0.6867], ["Si", 0.0253, 0.0941, 0.7382], ["N", 0.9367, 0.0562, 0.8639], ["Al", 0.8362, 0.6427, 0.3764], ["Al", 0.3744, 0.9369, 0.2695], ["Si", 0.3564, 0.2514, 0.5758], ["Si", 0.6398, 0.3988, 0.821], ["N", 0.5166, 0.0391, 0.2264], ["Si", 0.0084, 0.7785, 0.2729], ["N", 0.8916, 0.535, 0.4095], ["N", 0.478, 0.1854, 0.5837], ["N", 0.0573, 0.714, 0.8017], ["Al", 0.4322, 0.1781, 0.4798], ["N", 0.874, 0.089, 0.5238], ["Si", 0.6954, 0.9646, 0.3602], ["Al", 0.1766, 0.8937, 0.3524], ["Si", 0.314, 0.2531, 0.3746], ["N", 0.5231, 0.8526, 0.5717], ["N", 0.564, 0.5558, 0.4431], ["Al", 0.078, 0.6211, 0.4073], ["Si", 0.0778, 0.8689, 0.7754], ["N", 0.9064, 0.8364, 0.2448], ["N", 0.4016, 0.3489, 0.6328], ["Si", 0.7745, 0.6135, 0.6719], ["Al", 0.2293, 0.8347, 0.676], ["N", 0.1802, 0.3388, 0.8275], ["N", 0.6578, 0.2564, 0.3736], ["Si", 0.6127, 0.3654, 0.3315], ["N", 0.628, 0.3097, 0.4826], ["Al", 0.5276, 0.2843, 0.6576], ["Si", 0.5329, 0.7174, 0.549], ["N", 0.9816, 0.7942, 0.3381], ["N", 0.6387, 0.31, 0.8773], ["N", 0.068, 0.4795, 0.7848], ["Si", 0.1648, 0.6435, 0.8008], ["N", 0.9777, 0.2009, 0.7635], ["Al", 0.6909, 0.7368, 0.4543], ["N", 0.7274, 0.5749, 0.817], ["Si", 0.7955, 0.4818, 0.5871], ["Al", 0.5522, 0.4842, 0.5917], ["N", 0.7385, 0.5581, 0.5431], ["Si", 0.53, 0.0014, 0.8273], ["N", 0.2205, 0.4285, 0.7151], ["Al", 0.1779, 0.6862, 0.2843], ["Si", 0.163, 0.1495, 0.4426], ["N", 0.7513, 0.3514, 0.7898], ["N", 0.1857, 0.8668, 0.2771], ["Si", 0.4798, 0.1189, 0.3729], ["N", 0.1981, 0.6292, 0.3526], ["Al", 0.379, 0.4303, 0.4683], ["Si", 0.641, 0.667, 0.8346], ["N", 0.8916, 0.2923, 0.4525], ["N", 0.5482, 0.8102, 0.3566], ["N", 0.4187, 0.0364, 0.8572], ["Si", 0.8003, 0.1271, 0.4747], ["Si", 0.7363, 0.2351, 0.3175], ["N", 0.1467, 0.5406, 0.4594], ["N", 0.4173, 0.952, 0.6582], ["N", 0.6738, 0.8053, 0.7882], ["N", 0.8739, 0.9669, 0.7118], ["N", 0.9623, 0.5826, 0.6097], ["Al", 0.3762, 0.7929, 0.3589], ["Si", 0.1125, 0.3641, 0.7675], ["N", 0.9087, 0.7899, 0.7645], ["N", 0.6753, 0.6644, 0.7041], ["Al", 0.0947, 0.4412, 0.8569], ["Al", 0.4445, 0.2052, 0.8652], ["Al", 0.3563, 0.9904, 0.592], ["N", 0.9037, 0.328, 0.3038], ["N", 0.6775, 0.0688, 0.316], ["N", 0.7036, 0.097, 0.8432], ["N", 0.2989, 0.9946, 0.5202], ["N", 0.6121, 0.8565, 0.6858], ["Si", 0.274, 0.5979, 0.7086], ["Al", 0.2922, 0.9045, 0.4585], ["Al", 0.0473, 0.1393, 0.5264], ["N", 0.4117, 0.1631, 0.7097], ["N", 0.4473, 0.38, 0.5308], ["Al", 0.5156, 0.5426, 0.3645], ["N", 0.1358, 0.2801, 0.4739], ["N", 0.511, 0.8452, 0.843], ["N", 0.2288, 0.6258, 0.8619], ["N", 0.3994, 0.6524, 0.6641], ["N", 0.8516, 0.7888, 0.4225], ["N", 0.4437, 0.5773, 0.3047], ["Al", 0.7064, 0.9146, 0.8542], ["N", 0.8328, 0.9541, 0.3344], ["H", 0.2215, 0.3287, 0.26], ["H", 0.8984, 0.0843, 0.2022], ["H", 0.8897, 0.8199, 0.2057], ["H", 0.547, 0.1387, 0.2226], ["H", 0.2678, 0.217, 0.923], ["H", 0.7992, 0.7862, 0.8995], ["H", 0.928, 0.0649, 0.9034], ["H", 0.3326, 0.9523, 0.8681]]}, "structure_after_r2scan": {"lattice_angstrom": [[11.424, 0.0, 0.0], [-5.712, 9.894, 0.0], [0.0, 0.0, 25.572]], "sites_fractional": [["W", 0.1639, 0.7241, 0.0603], ["Se", 0.8307, 0.3918, 0.9951], ["Se", 0.8307, 0.3909, 0.1261], ["W", 0.3306, 0.0563, 0.0614], ["Se", 0.9966, 0.7238, 0.9951], ["Se", 0.9979, 0.7239, 0.126], ["W", 0.1657, 0.2245, 0.0607], ["Se", 0.8318, 0.8913, 0.9961], ["Se", 0.8284, 0.8911, 0.1239], ["W", 0.3307, 0.5594, 0.0606], ["Se", 0.0012, 0.2272, 0.9946], ["Se", 0.9998, 0.2271, 0.1248], ["W", 0.4977, 0.8905, 0.0602], ["Se", 0.1637, 0.5577, 0.9949], ["Se", 0.1641, 0.5585, 0.1262], ["W", 0.4989, 0.3916, 0.0608], ["Se", 0.1632, 0.055, 0.9964], ["Se", 0.1639, 0.0573, 0.1268], ["W", 0.6617, 0.7225, 0.0599], ["Se", 0.3325, 0.3936, 0.996], ["Se", 0.3321, 0.3925, 0.1259], ["W", 0.8329, 0.0606, 0.0593], ["Se", 0.4968, 0.7241, 0.9942], ["Se", 0.4971, 0.7245, 0.1261], ["W", 0.6645, 0.2244, 0.0603], ["Se", 0.3308, 0.8909, 0.995], ["Se", 0.3311, 0.8891, 0.126], ["W", 0.8301, 0.5576, 0.0608], ["Se", 0.4961, 0.223, 0.9958], ["Se", 0.4981, 0.2244, 0.1261], ["W", 0.9979, 0.8903, 0.0611], ["Se", 0.6639, 0.557, 0.9946], ["Se", 0.6641, 0.5585, 0.1264], ["W", 0.9979, 0.3924, 0.0603], ["Se", 0.6643, 0.0582, 0.9941], ["Se", 0.6664, 0.0577, 0.1245], ["N", 0.916, 0.372, 0.6823], ["Si", 0.2515, 0.0821, 0.7281], ["N", 0.786, 0.0815, 0.6258], ["Si", 0.7909, 0.3591, 0.7249], ["N", 0.3804, 0.8054, 0.4602], ["N", 0.6923, 0.791, 0.5199], ["Al", 0.1304, 0.1463, 0.8466], ["N", 0.989, 0.6137, 0.257], ["Si", 0.3075, 0.6479, 0.4808], ["N", 0.7727, 0.3209, 0.5766], ["Si", 0.7725, 0.986, 0.675], ["Al", 0.7935, 0.2428, 0.6374], ["Si", 0.5064, 0.075, 0.7103], ["Si", 0.7863, 0.8051, 0.7427], ["N", 0.2949, 0.2159, 0.8851], ["N", 0.4452, 0.0552, 0.4346], ["Al", 0.9781, 0.2305, 0.2723], ["Si", 0.1488, 0.9872, 0.5387], ["N", 0.1902, 0.1401, 0.5704], ["Al", 0.5344, 0.8339, 0.7609], ["Si", 0.7634, 0.2732, 0.8533], ["Si", 0.0573, 0.3707, 0.4621], ["N", 0.6803, 0.4611, 0.6382], ["Si", 0.8105, 0.905, 0.2675], ["Si", 0.8851, 0.6293, 0.7822], ["N", 0.1258, 0.8122, 0.4304], ["N", 0.4391, 0.2272, 0.3448], ["N", 0.1644, 0.6445, 0.6871], ["N", 0.4786, 0.3298, 0.8118], ["Al", 0.7739, 0.3547, 0.43], ["N", 0.1368, 0.1014, 0.3795], ["Al", 0.9935, 0.8315, 0.466], ["N", 0.3898, 0.5909, 0.5157], ["Al", 0.369, 0.3871, 0.8404], ["N", 0.5317, 0.9948, 0.7605], ["Al", 0.7096, 0.9917, 0.5598], ["Al", 0.5424, 0.9709, 0.458], ["N", 0.3788, 0.9556, 0.3419], ["N", 0.3351, 0.2439, 0.4445], ["N", 0.8761, 0.7438, 0.6309], ["Al", 0.6541, 0.0037, 0.246], ["Al", 0.869, 0.4444, 0.2708], ["N", 0.703, 0.0019, 0.4259], ["N", 0.1976, 0.9136, 0.7284], ["N", 0.1659, 0.1532, 0.698], ["N", 0.4691, 0.5756, 0.8416], ["N", 0.1264, 0.042, 0.786], ["N", 0.924, 0.319, 0.8714], ["N", 0.7137, 0.7679, 0.8881], ["N", 0.5938, 0.6554, 0.603], ["N", 0.1573, 0.327, 0.2644], ["Si", 0.393, 0.6744, 0.8388], ["Al", 0.6197, 0.4636, 0.4907], ["N", 0.3264, 0.3946, 0.3706], ["N", 0.8589, 0.0694, 0.2375], ["Al", 0.9001, 0.1704, 0.8327], ["Al", 0.4769, 0.8332, 0.6407], ["N", 0.3392, 0.6904, 0.7688], ["Si", 0.5039, 0.7305, 0.2873], ["N", 0.0758, 0.0216, 0.4837], ["N", 0.6642, 0.5153, 0.349], ["N", 0.6487, 0.0885, 0.5136], ["N", 0.861, 0.55, 0.7175], ["N", 0.3637, 0.7535, 0.2752], ["N", 0.9986, 0.821, 0.5405], ["Al", 0.7871, 0.733, 0.5656], ["N", 0.6426, 0.8355, 0.2502], ["N", 0.1812, 0.864, 0.6134], ["N", 0.688, 0.3263, 0.2801], ["Al", 0.2935, 0.4392, 0.3065], ["Si", 0.0169, 0.7554, 0.5997], ["Si", 0.6362, 0.224, 0.5394], ["Al", 0.2735, 0.3248, 0.6782], ["Al", 0.9585, 0.923, 0.3674], ["Si", 0.5685, 0.6854, 0.6669], ["Si", 0.0007, 0.5404, 0.671], ["N", 0.6573, 0.2236, 0.6876], ["Si", 0.0296, 0.0912, 0.7392], ["N", 0.9415, 0.0514, 0.8643], ["Al", 0.8349, 0.6382, 0.3771], ["Al", 0.3688, 0.9269, 0.2666], ["Si", 0.3621, 0.2502, 0.5779], ["Si", 0.6451, 0.3961, 0.8214], ["N", 0.5141, 0.0286, 0.2248], ["Si", 0.0074, 0.7734, 0.271], ["N", 0.8865, 0.5309, 0.4134], ["N", 0.4826, 0.1839, 0.5866], ["N", 0.0621, 0.7106, 0.8018], ["Al", 0.4303, 0.1744, 0.477], ["N", 0.8754, 0.0885, 0.5239], ["Si", 0.6921, 0.9533, 0.3595], ["Al", 0.1712, 0.8448, 0.3522], ["Si", 0.3109, 0.24, 0.374], ["N", 0.5274, 0.8512, 0.5735], ["N", 0.5564, 0.5507, 0.4437], ["Al", 0.0712, 0.6257, 0.4137], ["Si", 0.0825, 0.8652, 0.7759], ["N", 0.9065, 0.8343, 0.2439], ["N", 0.4082, 0.3481, 0.6348], ["Si", 0.7787, 0.6103, 0.6728], ["Al", 0.2348, 0.8314, 0.6768], ["N", 0.185, 0.336, 0.8283], ["N", 0.6583, 0.2483, 0.3741], ["Si", 0.612, 0.3552, 0.3326], ["N", 0.6242, 0.3042, 0.4832], ["Al", 0.5323, 0.2815, 0.6586], ["Si", 0.5352, 0.7157, 0.5505], ["N", 0.9821, 0.7859, 0.3374], ["N", 0.6444, 0.3075, 0.8775], ["N", 0.073, 0.4766, 0.7855], ["Si", 0.1703, 0.6403, 0.8017], ["N", 0.9808, 0.1971, 0.7647], ["Al", 0.6876, 0.7344, 0.4531], ["N", 0.7322, 0.5721, 0.8171], ["Si", 0.7988, 0.4798, 0.5871], ["Al", 0.5589, 0.4834, 0.5927], ["N", 0.7394, 0.555, 0.5438], ["Si", 0.5353, 0.9993, 0.8285], ["N", 0.2243, 0.4255, 0.716], ["Al", 0.1703, 0.6785, 0.2807], ["Si", 0.1601, 0.1543, 0.4433], ["N", 0.7581, 0.3504, 0.7901], ["N", 0.183, 0.8566, 0.2716], ["Si", 0.4779, 0.1075, 0.3713], ["N", 0.1825, 0.6774, 0.3548], ["Al", 0.3777, 0.4279, 0.4761], ["Si", 0.6456, 0.6634, 0.8356], ["N", 0.891, 0.287, 0.4515], ["N", 0.5421, 0.7966, 0.3554], ["N", 0.4229, 0.0343, 0.8572], ["Si", 0.7992, 0.1216, 0.4741], ["Si", 0.7385, 0.2276, 0.3182], ["N", 0.1473, 0.5405, 0.4594], ["N", 0.4218, 0.9511, 0.6592], ["N", 0.6785, 0.8024, 0.7889], ["N", 0.8781, 0.9637, 0.7127], ["N", 0.9665, 0.5814, 0.6092], ["Al", 0.3732, 0.7878, 0.3526], ["Si", 0.1165, 0.3604, 0.7686], ["N", 0.9136, 0.7858, 0.7645], ["N", 0.6797, 0.6615, 0.7048], ["Al", 0.0999, 0.438, 0.8578], ["Al", 0.4504, 0.204, 0.8662], ["Al", 0.3585, 0.9889, 0.5925], ["N", 0.907, 0.3215, 0.3025], ["N", 0.6763, 0.0608, 0.3162], ["N", 0.7089, 0.0941, 0.8443], ["N", 0.3024, 0.0018, 0.5212], ["N", 0.6173, 0.8547, 0.6866], ["Si", 0.2779, 0.5949, 0.7093], ["Al", 0.2889, 0.9017, 0.461], ["Al", 0.0502, 0.1435, 0.5291], ["N", 0.4166, 0.1612, 0.7112], ["N", 0.4515, 0.3798, 0.5336], ["Al", 0.5156, 0.5345, 0.3643], ["N", 0.1425, 0.2885, 0.4768], ["N", 0.5159, 0.8425, 0.8435], ["N", 0.2339, 0.6214, 0.8626], ["N", 0.4043, 0.6502, 0.6653], ["N", 0.8496, 0.7864, 0.422], ["N", 0.4621, 0.5703, 0.2974], ["Al", 0.7125, 0.9119, 0.8545], ["N", 0.8303, 0.9436, 0.3336], ["H", 0.1972, 0.3109, 0.2315], ["H", 0.8889, 0.0719, 0.1997], ["H", 0.8968, 0.826, 0.2043], ["H", 0.5425, 0.1279, 0.2205], ["H", 0.2754, 0.2199, 0.9236], ["H", 0.8022, 0.7815, 0.9022], ["H", 0.9324, 0.05, 0.9041], ["H", 0.3472, 0.9531, 0.8756]]}, "definitions": "The barrier for holes is the channel's valence edge less the insulator's, and that for electrons is the insulator's conduction edge less the channel's. By our own rule, the glass's valence edge passes over one filled level for every 20 anions, which in oxides usually puts it 0.2 to 0.7 eV under the highest, and with nitrogen can put it further. Its conduction edge passes over up to as many empty levels that are spread over fewer than ten atoms.", "run_times": ["r²SCAN and HSE06 on the channel in our DFT code, 2 runs (3 to 12 atoms): 24 to 45 s each on 16 vCPUs (AMD EPYC, Intel Xeon).", "melt, quench and vibrations of the glass with PET-MAD, 6 runs (130 atoms): 1,259 to 3,785 s each on 4 vCPUs (AMD EPYC, Intel Xeon).", "r²SCAN relaxation of the glass in our DFT code, 5 runs (130 atoms): 117 to 394 s each on 16 vCPUs (AMD EPYC, Intel Xeon).", "levels of the glass in our DFT code, once with HSE06 and twice with dielectric-dependent PBE0, 5 runs (130 atoms): 137 to 277 s each on 16 vCPUs (AMD EPYC, Intel Xeon).", "r²SCAN relaxation of the glass in our DFT code, with no result: 255 s on 16 vCPUs (Intel Xeon).", "melt and quench of the film with PET-MAD, 16 runs (171 atoms): 2,177 to 3,302 s each on 4 vCPUs (AMD EPYC).", "relaxation of the sheet on the film with PET-MAD and D3, 16 runs (207 atoms): 359 to 943 s each on 4 vCPUs (AMD EPYC).", "r²SCAN+rVV10 relaxation of the stack in our DFT code, 16 runs (207 atoms): 64 to 144 s each on 16 vCPUs (AMD EPYC, Intel Xeon)."]}